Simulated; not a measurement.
{"material": "amorphous SiO₂/largely crystalline HfO₂ with an oxide layer of 75% Ca and 25% La", "family": "dipole layers between amorphous silica and largely crystalline hafnia", "design": {"dopant": "La", "codopant": "Ca", "share": 75}, "added_cations_1e14_per_cm2": {"Ca": 5.44, "La": 1.81}, "method": "Learned potentials made this structure. NEP89 quenched the two films, and PET-MAD relaxed them, and then, with every mass set to 25 u, melted the middle of the stack at 5000 K, held it at 3200 K for 4.5 ps, cooled it to 1400 K in 9 ps and then to 100 K, and relaxed it. r²SCAN at 500 eV (PAW, Γ point, dipole correction) then relaxed it for up to 12 steps, towards 0.12 eV/Å. Atoms tagged 0 stayed where the potentials put them, and those tagged 2 moved as one body. The undoped stacks' and crystalline oxides' values were calculated beforehand in the DFT code, with the same PAW files. A threshold shift is the vacuum step of a blank, which is the same stack with a layer of HfO₂, less this stack's.", "check_against_measurements": "This method missed its check: for six elements, differences between mean shifts were 0.32 V off, where 0.25 was allowed and predicting no change gives 0.44. That supports a large change's direction, and not its size. The other quantities are unchecked. No measured shift was compared for Ca.", "limits": "There is no silicon channel, gate metal or fixed charge, and the layer was put at the interface by hand. The potentials have no explicit long-range electrostatics. PET-MAD's energies favour large dipoles more than r²SCAN's do, so it probably exaggerates differences between layers. The slab's free faces can set its gap. The melt's height is fixed by an assumed volume for each oxide, which the added thickness mostly repeats.", "note": "This is one small glass. Its step scatters from glass to glass by 0.6 to 1.2 V, depending on the layer, so only the mean of many is a prediction. A state's shares are as the DFT code divides it among the atoms, and another division would give other shares.", "zero_of_the_shifts": "The blank only adds HfO₂ to HfO₂, which should shift nothing, yet its vacuum step lies 0.26 ± 0.05 V from that of the stack with no layer, for an unknown cause. So the zero of these shifts is unsure by about that much, and those from the blank were mostly more negative than the measured ones.", "threshold_shift_of_all_cells_V": {"mean": -0.811, "standard_error": 0.077, "cells": 128, "mean_from_the_stack_with_no_layer": -0.547}, "r2SCAN": {"vacuum_step_hafnia_less_silica_eV": 0.285, "slab_gap_eV": 3.652, "highest_filled_state_shares": {"Si": 0.0, "O": 0.95, "Hf": 0.04, "La": 0.0, "Ca": 0.01}, "lowest_empty_state_shares": {"Si": 0.25, "O": 0.67, "Hf": 0.0, "La": 0.02, "Ca": 0.05}, "threshold_shift_V": -2.307, "largest_force_left_eV_per_angstrom": 0.095, "dopants": {"Ca": {"effective_coordination_number": 4.4, "oxygen_bond_angstrom": 2.342, "share_of_its_oxygens_on_Si": 0.58, "share_of_its_oxygens_on_Hf": 0.53}, "La": {"effective_coordination_number": 4.94, "oxygen_bond_angstrom": 2.365, "share_of_its_oxygens_on_Si": 0.6, "share_of_its_oxygens_on_Hf": 0.5}}, "Si_O_Si_bridges": 42, "oxygens_on_one_Si": 12, "O_O_bonds": 0}, "structure_from_the_learned_potentials": {"cell_angstrom": [10.5, 10.5, 29.0], "elements": "Si O Si O Si O Si Si O O O Si O Si O O O Si O O O O Si O Si O O O O Si O O O O O O Si Si Si Si Si O O O O O Si O O O O O O O O O Si O O O Si Si O O O Si O Si O O Si Si O O Hf Hf O O Hf O Hf O O O O Hf Hf O Hf O Hf O O Hf O O O O O Hf O Hf O O O O Hf O O O O Hf O O Hf O O Hf Hf O O Hf O Hf Hf O Hf O O O Hf O O O Hf O O O O O O Hf Hf O O O O O La O La O Ca Ca O O O Ca Ca Ca Ca", "tags": "01010000111111011111110110011001001011101000011110000010000101001101001012122112212112211222111221112121111122121111221112221212122122122212122211111111111111111", "positions_angstrom": [[3.743, 9.258, 7.385], [5.268, 4.553, 10.171], [0.996, 9.025, 6.544], [3.517, 2.738, 11.126], [5.669, 6.847, 7.551], [3.729, 0.395, 7.599], [1.188, 6.043, 6.224], [9.689, 3.949, 5.993], [7.952, 8.924, 13.201], [3.202, 8.39, 12.927], [10.062, 7.961, 14.54], [8.769, 1.234, 9.473], [1.758, 6.998, 9.981], [1.806, 5.374, 10.344], [6.398, 7.084, 8.976], [7.802, 8.288, 10.674], [5.34, 4.709, 16.383], [9.434, 9.269, 13.915], [0.321, 4.756, 10.074], [10.42, 10.0, 12.807], [6.876, 5.851, 14.858], [2.686, 2.468, 13.663], [3.985, 4.706, 6.346], [8.494, 2.203, 13.403], [2.806, 1.75, 12.212], [5.349, 4.508, 5.42], [6.988, 3.467, 7.254], [8.59, 2.393, 10.603], [3.728, 0.428, 12.18], [10.188, 5.199, 8.659], [9.614, 4.097, 7.62], [9.569, 0.106, 10.405], [8.946, 6.193, 8.943], [3.477, 3.138, 6.584], [2.381, 5.415, 11.812], [4.702, 2.614, 8.666], [6.197, 4.708, 11.505], [7.173, 9.321, 11.82], [4.055, 3.554, 9.821], [4.295, 1.884, 7.281], [7.756, 2.061, 12.001], [2.595, 9.152, 6.236], [4.532, 5.652, 7.596], [8.241, 4.316, 5.288], [0.747, 9.041, 8.154], [2.8, 4.493, 9.374], [5.454, 6.174, 15.593], [7.221, 0.471, 11.709], [5.566, 8.991, 12.023], [8.18, 1.117, 6.249], [0.695, 7.567, 5.877], [9.844, 1.242, 8.259], [0.072, 10.287, 6.056], [0.232, 5.026, 5.407], [1.421, 9.465, 10.617], [2.716, 5.594, 5.821], [6.854, 4.629, 6.102], [5.634, 1.477, 6.469], [7.288, 1.22, 8.66], [6.57, 3.201, 12.01], [9.772, 1.103, 6.607], [0.401, 10.484, 11.329], [5.046, 8.304, 7.049], [3.22, 8.6, 8.778], [7.446, 5.655, 11.013], [7.722, 6.804, 9.897], [6.85, 6.189, 6.612], [1.701, 8.496, 9.366], [0.929, 5.877, 7.835], [10.278, 2.436, 5.809], [4.242, 9.589, 12.933], [7.044, 1.832, 7.164], [6.94, 9.878, 17.852], [3.173, 2.939, 21.7], [5.652, 1.213, 18.292], [1.924, 6.431, 23.286], [6.027, 4.686, 23.71], [9.519, 6.703, 18.068], [3.038, 9.895, 19.499], [0.777, 4.682, 23.712], [1.924, 2.933, 23.286], [4.332, 1.124, 20.004], [8.422, 2.933, 21.7], [7.082, 1.168, 19.712], [9.666, 2.711, 18.051], [9.836, 8.181, 22.182], [7.174, 2.934, 23.287], [7.076, 4.673, 19.903], [2.888, 2.948, 19.545], [0.78, 8.182, 23.706], [4.586, 8.185, 22.182], [5.701, 9.935, 21.896], [4.32, 2.852, 18.1], [5.606, 4.683, 18.457], [1.729, 3.163, 17.756], [0.779, 1.184, 23.709], [8.421, 6.437, 21.7], [9.568, 1.143, 20.071], [1.844, 8.155, 19.97], [5.65, 8.123, 18.378], [3.22, 4.687, 23.658], [8.197, 6.411, 19.602], [0.45, 6.43, 21.896], [1.254, 1.341, 11.727], [4.377, 8.264, 20.018], [1.789, 9.561, 17.827], [8.299, 9.969, 19.558], [9.608, 8.23, 20.098], [0.452, 2.934, 21.896], [3.171, 9.933, 21.698], [5.61, 7.766, 16.217], [9.837, 4.682, 22.183], [4.292, 4.634, 20.045], [6.912, 3.045, 17.988], [0.449, 1.094, 17.944], [1.508, 6.469, 17.963], [8.471, 1.187, 23.658], [1.923, 9.932, 23.283], [0.454, 8.19, 18.536], [1.841, 1.146, 19.434], [4.34, 6.454, 18.22], [9.837, 1.184, 22.182], [6.029, 1.184, 23.712], [7.173, 6.434, 23.285], [8.295, 2.894, 19.559], [3.221, 8.184, 23.657], [2.874, 6.366, 19.593], [3.221, 1.186, 23.651], [7.109, 8.193, 19.779], [8.468, 4.685, 23.655], [4.586, 4.685, 22.183], [9.597, 4.683, 19.848], [8.472, 8.184, 23.658], [8.421, 9.935, 21.701], [0.317, 4.622, 18.093], [5.7, 2.934, 21.898], [3.172, 6.434, 21.7], [6.03, 8.187, 23.709], [3.985, 6.319, 14.915], [0.448, 9.933, 21.896], [6.892, 6.348, 17.997], [4.589, 1.184, 22.18], [7.175, 9.934, 23.287], [5.7, 6.436, 21.895], [9.04, 10.4, 14.986], [9.72, 9.897, 18.067], [5.798, 1.453, 16.184], [5.258, 5.482, 12.522], [6.71, 10.012, 15.51], [9.89, 4.69, 16.261], [8.811, 6.537, 15.862], [4.436, 9.921, 17.961], [3.288, 8.334, 15.548], [3.448, 4.687, 13.508], [1.121, 1.178, 16.096], [4.622, 9.916, 14.46], [1.774, 4.659, 19.774], [4.071, 7.069, 11.404], [7.114, 3.352, 15.731], [0.007, 1.588, 14.249], [3.128, 2.176, 16.123]]}, "structure_after_r2SCAN": {"cell_angstrom": [10.5, 10.5, 29.0], "elements": "Si O Si O Si O Si Si O O O Si O Si O O O Si O O O O Si O Si O O O O Si O O O O O O Si Si Si Si Si O O O O O Si O O O O O O O O O Si O O O Si Si O O O Si O Si O O Si Si O O Hf Hf O O Hf O Hf O O O O Hf Hf O Hf O Hf O O Hf O O O O O Hf O Hf O O O O Hf O O O O Hf O O Hf O O Hf Hf O O Hf O Hf Hf O Hf O O O Hf O O O Hf O O O O O O Hf Hf O O O O O La O La O Ca Ca O O O Ca Ca Ca Ca", "tags": "01010000111111011111110110011001001011101000011110000010000101001101001012122112212112211222111221112121111122121111221112221212122122122212122211111111111111111", "positions_angstrom": [[3.743, 9.258, 7.385], [5.495, 4.46, 10.109], [0.996, 9.025, 6.544], [3.716, 2.73, 11.152], [5.669, 6.847, 7.551], [3.729, 0.395, 7.599], [1.188, 6.043, 6.224], [9.689, 3.949, 5.993], [8.309, 9.023, 12.997], [3.396, 8.267, 12.859], [10.2, 7.939, 14.449], [8.784, 1.24, 9.473], [1.761, 6.964, 9.977], [1.806, 5.354, 10.407], [6.398, 7.084, 8.976], [7.878, 8.36, 10.54], [5.901, 4.267, 15.89], [9.742, 9.354, 13.878], [0.349, 4.716, 10.043], [10.733, 10.098, 12.813], [7.333, 5.536, 14.321], [2.798, 2.279, 13.577], [3.985, 4.706, 6.346], [8.776, 2.189, 13.285], [2.929, 1.662, 12.093], [5.349, 4.508, 5.42], [6.988, 3.467, 7.254], [8.664, 2.481, 10.506], [3.812, 0.307, 12.031], [10.188, 5.199, 8.659], [9.614, 4.097, 7.62], [9.625, 0.16, 10.44], [8.946, 6.193, 8.943], [3.477, 3.138, 6.584], [2.285, 5.398, 11.904], [4.702, 2.614, 8.666], [6.284, 4.682, 11.53], [7.36, 9.391, 11.734], [4.177, 3.57, 9.856], [4.295, 1.884, 7.281], [7.94, 2.099, 11.942], [2.595, 9.152, 6.236], [4.532, 5.652, 7.596], [8.241, 4.316, 5.288], [0.747, 9.041, 8.154], [2.923, 4.555, 9.494], [5.941, 5.776, 15.172], [7.324, 0.546, 11.607], [5.798, 9.01, 12.116], [8.18, 1.117, 6.249], [0.695, 7.567, 5.877], [9.844, 1.242, 8.259], [0.072, 10.287, 6.056], [0.232, 5.026, 5.407], [1.434, 9.422, 10.602], [2.716, 5.594, 5.821], [6.854, 4.629, 6.102], [5.634, 1.477, 6.469], [7.288, 1.22, 8.66], [6.752, 3.22, 12.085], [9.772, 1.103, 6.607], [0.516, 10.547, 11.292], [5.046, 8.304, 7.049], [3.22, 8.6, 8.778], [7.453, 5.759, 11.074], [7.738, 6.836, 9.893], [6.85, 6.189, 6.612], [1.705, 8.465, 9.367], [0.929, 5.877, 7.835], [10.278, 2.436, 5.809], [4.352, 9.53, 12.876], [7.044, 1.832, 7.164], [7.543, 9.37, 17.464], [3.867, 2.359, 21.207], [6.303, 0.699, 17.903], [2.618, 5.851, 22.793], [6.721, 4.105, 23.217], [10.196, 6.059, 17.485], [3.691, 9.316, 19.037], [1.472, 4.102, 23.22], [2.619, 2.353, 22.793], [5.008, 0.542, 19.529], [9.116, 2.352, 21.207], [7.777, 0.651, 19.274], [10.31, 2.193, 17.46], [10.53, 7.601, 21.689], [7.868, 2.353, 22.794], [7.748, 4.113, 19.407], [3.552, 2.394, 19.07], [1.474, 7.602, 23.213], [5.281, 7.605, 21.689], [6.395, 9.355, 21.404], [4.99, 2.338, 17.67], [6.259, 4.139, 17.971], [2.396, 2.564, 17.285], [1.473, 0.604, 23.216], [9.115, 5.856, 21.206], [10.268, 0.605, 19.529], [2.496, 7.58, 19.484], [6.33, 7.574, 17.953], [3.914, 4.107, 23.165], [8.894, 5.827, 19.093], [1.144, 5.85, 21.404], [1.435, 1.39, 11.433], [5.046, 7.716, 19.549], [2.436, 8.949, 17.346], [8.939, 9.405, 19.087], [10.278, 7.581, 19.596], [1.146, 2.354, 21.403], [3.865, 9.352, 21.205], [6.226, 7.325, 15.829], [10.531, 4.101, 21.69], [4.956, 4.078, 19.568], [7.568, 2.499, 17.479], [1.045, 0.505, 17.573], [2.217, 5.91, 17.454], [9.165, 0.607, 23.165], [2.617, 9.352, 22.79], [1.094, 7.58, 18.048], [2.525, 0.561, 18.973], [5.036, 5.911, 17.79], [10.531, 0.604, 21.689], [6.723, 0.603, 23.218], [7.867, 5.854, 22.792], [8.975, 2.362, 19.04], [3.915, 7.603, 23.164], [3.55, 5.807, 19.122], [3.915, 0.605, 23.158], [7.803, 7.61, 19.316], [9.162, 4.104, 23.162], [5.281, 4.105, 21.69], [10.288, 4.11, 19.325], [9.166, 7.604, 23.165], [9.115, 9.355, 21.208], [1.051, 4.068, 17.572], [6.394, 2.354, 21.405], [3.866, 5.854, 21.206], [6.724, 7.606, 23.216], [4.382, 6.051, 14.804], [1.142, 9.352, 21.403], [7.577, 5.797, 17.489], [5.283, 0.603, 21.688], [7.869, 9.354, 22.794], [6.394, 5.856, 21.402], [9.234, 10.435, 14.943], [10.37, 9.285, 17.642], [6.232, 0.966, 15.805], [5.17, 5.314, 12.455], [6.973, 9.502, 15.149], [10.882, 4.142, 15.557], [9.397, 5.931, 15.284], [5.048, 9.36, 17.461], [3.662, 8.062, 15.531], [3.329, 4.548, 13.633], [1.631, 0.543, 15.716], [4.636, 9.904, 14.412], [2.434, 4.107, 19.263], [4.098, 6.919, 11.379], [7.406, 2.734, 15.168], [0.31, 1.874, 14.574], [3.746, 1.339, 15.637]]}, "run_times": ["melt and quench of 2 cells with the learned potential PET-MAD, 64 runs (161 atoms): 1,942 to 5,912 s each on 4 vCPUs (AMD EPYC, Intel Xeon).", "r²SCAN relaxation, 128 runs (161 atoms): 113 to 760 s each on 16 vCPUs (AMD EPYC, Intel Xeon).", "HSE06 single point, 4 runs (161 atoms): 579 to 783 s each on 16 vCPUs (AMD EPYC, Intel Xeon)."]}